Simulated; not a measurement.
{"material": "amorphous SiO₂/largely crystalline HfO₂ with an oxide layer of 75% Dy and 25% Ba", "family": "dipole layers between amorphous silica and largely crystalline hafnia", "design": {"dopant": "Dy", "codopant": "Ba", "share": 25}, "added_cations_1e14_per_cm2": {"Ba": 1.81, "Dy": 5.44}, "method": "Learned potentials made this structure. NEP89 quenched the two films, and PET-MAD relaxed them, and then, with every mass set to 25 u, melted the middle of the stack at 5000 K, held it at 3200 K for 4.5 ps, cooled it to 1400 K in 9 ps and then to 100 K, and relaxed it. r²SCAN in our DFT code at 500 eV (PAW, Γ point, dipole correction) then relaxed it for up to 12 steps, towards 0.12 eV/Å. Atoms tagged 0 stayed where the potentials put them, and those tagged 2 moved as one body. The undoped stacks' and crystalline oxides' values were calculated beforehand in our DFT code, with the same PAW files. A threshold shift is the vacuum step of a blank, which is the same stack with a layer of HfO₂, less this stack's. The learned potential is poor for open 4f shells, so it melted Y in place of Dy, and only the DFT relaxation tells the two apart. There Dy is trivalent, with its 4f electrons held in the core, so their levels are left out of the gap.", "check_against_measurements": "This method missed its check: for six elements, differences between mean shifts were 0.32 V off, where 0.25 was allowed and predicting no change gives 0.44. That supports a large change's direction, and not its size. The other quantities are unchecked. No measured shift was compared for Ba. Measured with Dy alone, in other stacks: about −0.25 V from a 1 nm cap, of which an unknown share reached the interface (Van Elshocht et al., Journal of Vacuum Science and Technology B 27, 209, 2009).", "limits": "There is no silicon channel, gate metal or fixed charge, and the layer was put at the interface by hand. The potentials have no explicit long-range electrostatics. PET-MAD's energies favour large dipoles more than r²SCAN's do, so it probably exaggerates differences between layers. The slab's free faces can set its gap. The melt's height is fixed by an assumed volume for each oxide, which the added thickness mostly repeats.", "note": "This is one small glass. Its step scatters from glass to glass by 0.6 to 1.2 V, depending on the layer, so only the mean of many is a prediction. A state's shares are as our DFT code divides it among the atoms, and another division would give other shares.", "caution": "Some of these results are doubtful; see the notes after them.", "zero_of_the_shifts": "The blank only adds HfO₂ to HfO₂, which should shift nothing, yet its vacuum step lies 0.26 ± 0.05 V from that of the stack with no layer, for an unknown cause. So the zero of these shifts is unsure by about that much, and those from the blank were mostly more negative than the measured ones.", "threshold_shift_of_all_cells_V": {"mean": -0.667, "standard_error": 0.075, "cells": 128, "mean_from_the_stack_with_no_layer": -0.402}, "r2SCAN": {"vacuum_step_hafnia_less_silica_eV": -0.978, "slab_gap_eV": 4.327, "highest_filled_state_shares": {"Si": 0.0, "O": 0.93, "Hf": 0.01, "Dy": 0.04, "Ba": 0.01}, "lowest_empty_state_shares": {"Si": 0.0, "O": 0.4, "Hf": 0.6, "Dy": 0.0, "Ba": 0.0}, "threshold_shift_V": -0.415, "largest_force_left_eV_per_angstrom": 0.187, "dopants": {"Ba": {"effective_coordination_number": 4.91, "oxygen_bond_angstrom": 2.698, "share_of_its_oxygens_on_Si": 0.4, "share_of_its_oxygens_on_Hf": 0.5}, "Dy": {"effective_coordination_number": 5.59, "oxygen_bond_angstrom": 2.261, "share_of_its_oxygens_on_Si": 0.26, "share_of_its_oxygens_on_Hf": 0.7}}, "Si_O_Si_bridges": 45, "oxygens_on_one_Si": 6, "O_O_bonds": 0}, "structure_from_the_learned_potentials": {"cell_angstrom": [10.5, 10.5, 29.0], "elements": "Si O O O O O O O O O Si Si O Si O O O O O Si O O Si Si Si O O Si O O O O O Si Si Si Si O O O Si O Si O O Si O Si O O O O O O O Si Si O O Si O Si Si O O Si O O O O O Si Hf Hf O Hf Hf O O O Hf O Hf O O O O O O O O O O O Hf Hf O O O O O O O O O O O Hf O O O Hf O Hf Hf O Hf O O Hf O Hf Hf O O Hf O O Hf O O Hf Hf O Hf O O O Hf O Hf O O Hf O Dy O Ba Dy O O O Dy O Dy Dy O O O Dy Ba O O", "tags": "0100100000001111101000011001101000111101010101101010101100100110000111101112121222122222222111221122211212211212121112121222111221112121111212211111111111111111111", "positions_angstrom": [[1.001, 0.464, 6.08], [9.634, 8.915, 11.884], [0.733, 9.462, 5.453], [10.414, 1.648, 5.738], [0.74, 9.09, 9.703], [9.079, 9.995, 8.417], [3.467, 5.588, 7.292], [7.79, 6.24, 5.092], [2.524, 7.428, 5.467], [0.857, 7.606, 7.405], [3.625, 1.691, 6.544], [9.263, 5.832, 5.674], [8.408, 3.756, 12.09], [5.224, 9.664, 13.106], [7.822, 1.156, 12.424], [6.016, 2.926, 11.903], [7.305, 6.22, 11.754], [1.061, 4.887, 7.641], [1.137, 2.597, 11.258], [0.24, 6.236, 8.034], [2.949, 3.075, 7.03], [9.174, 3.035, 7.771], [0.988, 7.881, 5.802], [8.36, 5.161, 11.233], [2.325, 3.637, 11.024], [4.939, 6.402, 5.144], [7.831, 2.153, 5.714], [0.468, 1.189, 11.72], [9.787, 5.84, 11.829], [4.55, 7.909, 7.224], [4.718, 1.619, 10.055], [6.599, 3.22, 7.771], [0.977, 0.293, 7.686], [2.572, 4.368, 7.904], [7.543, 2.442, 11.586], [0.056, 10.371, 8.979], [0.746, 6.179, 11.192], [7.171, 9.052, 10.274], [10.41, 6.859, 5.082], [5.186, 8.445, 11.972], [3.802, 6.824, 6.259], [7.744, 2.315, 9.969], [9.294, 2.764, 6.148], [8.217, 4.766, 9.633], [5.089, 1.95, 5.876], [5.612, 8.5, 10.425], [2.733, 3.966, 9.479], [7.906, 3.385, 8.749], [10.357, 1.284, 13.201], [3.947, 0.714, 7.777], [4.76, 0.616, 12.503], [9.305, 6.053, 7.299], [10.275, 0.876, 10.241], [6.349, 5.993, 7.254], [1.849, 5.077, 11.633], [4.749, 1.993, 11.621], [7.565, 9.588, 8.748], [6.233, 4.165, 5.317], [0.386, 6.3, 9.63], [6.339, 5.727, 5.647], [6.504, 0.295, 8.522], [4.952, 0.439, 8.985], [0.619, 8.98, 11.322], [2.498, 0.951, 5.632], [7.126, 8.416, 7.729], [6.422, 2.822, 6.184], [9.533, 4.225, 5.422], [7.513, 6.961, 15.06], [5.569, 7.147, 9.537], [3.512, 2.996, 11.912], [4.589, 9.54, 9.713], [5.906, 7.376, 7.959], [1.895, 3.043, 19.831], [8.606, 3.007, 19.748], [1.095, 3.54, 18.059], [8.798, 7.106, 23.489], [5.428, 8.422, 19.693], [1.794, 8.36, 21.905], [3.599, 9.576, 20.227], [1.797, 0.385, 22.1], [3.547, 9.772, 22.389], [5.296, 8.36, 21.907], [7.055, 5.725, 18.705], [0.05, 5.956, 23.913], [3.547, 3.149, 23.86], [8.797, 5.633, 22.103], [0.047, 8.396, 23.862], [5.295, 3.109, 21.904], [7.043, 3.148, 23.859], [7.046, 8.398, 23.864], [3.548, 0.709, 23.913], [0.023, 9.566, 20.236], [3.45, 4.304, 20.257], [9.252, 9.302, 17.939], [3.547, 4.521, 22.388], [0.047, 9.77, 22.391], [3.094, 4.407, 16.647], [4.274, 9.265, 14.335], [0.048, 3.147, 23.858], [7.046, 0.708, 23.918], [1.797, 3.11, 21.904], [5.199, 9.785, 18.069], [0.012, 4.017, 20.256], [3.548, 5.958, 23.916], [1.628, 1.146, 19.356], [8.796, 8.36, 21.907], [5.299, 0.384, 22.099], [1.901, 2.684, 16.471], [3.86, 2.022, 19.194], [5.296, 5.635, 22.1], [1.909, 6.453, 18.176], [7.046, 9.771, 22.393], [6.784, 2.043, 19.266], [1.798, 7.105, 23.487], [5.272, 3.239, 19.786], [5.721, 7.124, 17.874], [0.216, 0.16, 18.324], [8.796, 0.384, 22.104], [1.89, 9.307, 18.125], [5.298, 1.856, 23.487], [0.061, 7.045, 19.927], [8.797, 1.856, 23.488], [5.296, 7.106, 23.489], [7.045, 5.959, 23.913], [3.202, 1.116, 16.591], [3.436, 0.23, 18.4], [8.607, 6.904, 18.108], [0.048, 0.708, 23.914], [1.798, 1.857, 23.487], [7.04, 7.079, 20.137], [7.169, 9.592, 20.115], [1.895, 7.985, 19.709], [7.045, 4.522, 22.388], [0.544, 1.072, 16.544], [0.048, 4.521, 22.388], [7.944, 1.617, 15.91], [7.049, 4.381, 20.32], [8.524, 4.285, 18.195], [8.868, 8.274, 19.78], [1.8, 5.635, 22.097], [8.879, 7.895, 16.209], [3.543, 8.399, 23.859], [8.796, 3.11, 21.905], [3.862, 5.97, 17.832], [3.696, 6.939, 16.072], [7.406, 0.46, 17.74], [9.244, 1.398, 18.851], [1.751, 10.065, 14.69], [10.449, 5.524, 18.356], [6.756, 9.472, 13.631], [1.44, 10.304, 11.906], [1.051, 3.739, 15.03], [1.862, 5.733, 15.437], [9.688, 8.913, 14.713], [5.599, 8.188, 15.814], [8.109, 7.824, 12.912], [7.357, 9.316, 16.287], [3.796, 7.116, 19.628], [1.356, 7.573, 11.773], [8.511, 0.332, 14.286], [8.936, 3.832, 15.037], [10.365, 6.303, 16.108], [5.381, 4.588, 18.288]]}, "structure_after_r2SCAN": {"cell_angstrom": [10.5, 10.5, 29.0], "elements": "Si O O O O O O O O O Si Si O Si O O O O O Si O O Si Si Si O O Si O O O O O Si Si Si Si O O O Si O Si O O Si O Si O O O O O O O Si Si O O Si O Si Si O O Si O O O O O Si Hf Hf O Hf Hf O O O Hf O Hf O O O O O O O O O O O Hf Hf O O O O O O O O O O O Hf O O O Hf O Hf Hf O Hf O O Hf O Hf Hf O O Hf O O Hf O O Hf Hf O Hf O O O Hf O Hf O O Hf O Dy O Ba Dy O O O Dy O Dy Dy O O O Dy Ba O O", "tags": "0100100000001111101000011001101000111101010101101010101100100110000111101112121222122222222111221122211212211212121112121222111221112121111212211111111111111111111", "positions_angstrom": [[1.001, 0.464, 6.08], [9.705, 9.048, 12.023], [0.733, 9.462, 5.453], [10.414, 1.648, 5.738], [0.673, 9.082, 9.726], [9.079, 9.995, 8.417], [3.467, 5.588, 7.292], [7.79, 6.24, 5.092], [2.524, 7.428, 5.467], [0.857, 7.606, 7.405], [3.625, 1.691, 6.544], [9.263, 5.832, 5.674], [8.612, 3.72, 11.986], [5.423, 9.788, 13.082], [8.055, 1.073, 12.263], [6.213, 2.916, 11.903], [7.208, 6.092, 11.725], [1.061, 4.887, 7.641], [1.502, 2.484, 10.894], [0.24, 6.236, 8.034], [2.949, 3.075, 7.03], [9.174, 3.035, 7.771], [0.988, 7.881, 5.802], [8.346, 5.132, 11.206], [2.495, 3.723, 10.965], [4.939, 6.402, 5.144], [7.831, 2.153, 5.714], [0.648, 1.273, 11.536], [9.712, 5.973, 11.772], [4.55, 7.909, 7.224], [4.77, 1.709, 10.02], [6.599, 3.22, 7.771], [0.977, 0.293, 7.686], [2.572, 4.368, 7.904], [7.724, 2.402, 11.542], [0.052, 10.369, 8.967], [0.718, 6.202, 11.178], [7.202, 9.034, 10.271], [10.41, 6.859, 5.082], [5.333, 8.504, 12.005], [3.802, 6.824, 6.259], [7.79, 2.285, 9.918], [9.294, 2.764, 6.148], [8.201, 4.774, 9.598], [5.089, 1.95, 5.876], [5.618, 8.534, 10.425], [2.929, 4.147, 9.463], [7.906, 3.385, 8.749], [10.642, 1.64, 13.009], [3.947, 0.714, 7.777], [4.86, 0.7, 12.448], [9.305, 6.053, 7.299], [10.297, 0.93, 10.174], [6.349, 5.993, 7.254], [1.742, 5.024, 11.604], [4.887, 2.101, 11.581], [7.565, 9.588, 8.748], [6.233, 4.165, 5.317], [0.374, 6.312, 9.617], [6.339, 5.727, 5.647], [6.504, 0.295, 8.522], [4.96, 0.483, 8.992], [0.652, 9.016, 11.357], [2.498, 0.951, 5.632], [7.126, 8.416, 7.729], [6.422, 2.822, 6.184], [9.533, 4.225, 5.422], [8.399, 7.35, 14.727], [5.547, 7.186, 9.54], [3.706, 3.177, 11.903], [4.599, 9.607, 9.774], [5.906, 7.376, 7.959], [2.848, 3.525, 19.465], [9.566, 3.463, 19.4], [2.042, 4.046, 17.719], [9.763, 7.608, 23.126], [6.37, 8.866, 19.384], [2.759, 8.862, 21.542], [4.578, 10.091, 19.876], [2.762, 0.888, 21.736], [4.512, 10.274, 22.025], [6.261, 8.862, 21.544], [8.031, 6.182, 18.388], [1.015, 6.458, 23.55], [4.511, 3.651, 23.497], [9.762, 6.136, 21.74], [1.012, 8.898, 23.498], [6.26, 3.612, 21.54], [8.008, 3.65, 23.496], [8.011, 8.9, 23.501], [4.513, 1.211, 23.55], [1.004, 10.033, 19.878], [4.418, 4.818, 19.847], [10.168, 9.767, 17.635], [4.512, 5.023, 22.025], [1.012, 10.273, 22.028], [4.097, 4.824, 16.467], [4.558, 9.45, 14.368], [1.012, 3.65, 23.495], [8.011, 1.211, 23.555], [2.762, 3.613, 21.54], [6.105, 10.188, 17.678], [0.964, 4.497, 19.908], [4.512, 6.46, 23.553], [2.568, 1.63, 18.987], [9.761, 8.862, 21.544], [6.264, 0.887, 21.736], [2.969, 3.171, 16.174], [4.79, 2.513, 18.81], [6.261, 6.137, 21.737], [2.853, 6.927, 17.822], [8.011, 10.273, 22.03], [7.738, 2.48, 18.951], [2.763, 7.608, 23.124], [6.243, 3.674, 19.425], [6.646, 7.566, 17.668], [1.143, 0.641, 17.956], [9.761, 0.886, 21.741], [2.818, 9.792, 17.769], [6.262, 2.358, 23.124], [1.008, 7.508, 19.599], [9.762, 2.358, 23.125], [6.261, 7.608, 23.126], [8.01, 6.461, 23.55], [4.153, 1.524, 16.239], [4.354, 0.698, 18.06], [9.566, 7.359, 17.793], [1.012, 1.211, 23.551], [2.763, 2.36, 23.124], [8.02, 7.538, 19.838], [8.101, 10.066, 19.738], [2.807, 8.471, 19.357], [8.01, 5.024, 22.025], [1.424, 1.727, 16.275], [1.013, 5.024, 22.025], [8.761, 1.843, 15.631], [8.015, 4.844, 19.972], [9.48, 4.716, 17.844], [9.831, 8.735, 19.438], [2.764, 6.138, 21.734], [9.812, 8.238, 15.865], [4.508, 8.901, 23.496], [9.761, 3.612, 21.542], [4.829, 6.35, 17.665], [4.731, 7.235, 15.893], [8.339, 0.807, 17.502], [10.174, 1.826, 18.558], [2.36, 10.735, 14.38], [11.393, 5.98, 18.024], [6.958, 9.596, 13.592], [1.524, 10.349, 11.79], [2.199, 4.182, 14.688], [2.864, 6.227, 15.259], [10.712, 9.489, 14.694], [6.305, 8.77, 15.742], [8.062, 7.826, 12.655], [8.268, 9.663, 15.977], [4.701, 7.609, 19.378], [1.365, 7.581, 11.74], [8.988, 0.366, 14.09], [10.05, 3.805, 14.817], [11.315, 6.706, 15.828], [6.409, 4.999, 17.935]]}, "notes_on_the_results": {"known_limit": "Where our DFT code holds a lanthanide's 4f shell in the core, it uses pslibrary's PAW files with an added f projector. That projector was set by agreement with VASP, so a repeat in VASP isn't wholly independent. "}, "run_times": ["melt and quench of 2 cells with the learned potential PET-MAD, 64 runs (163 atoms): 2,041 to 4,757 s each on 4 vCPUs (AMD EPYC, Intel Xeon).", "r²SCAN relaxation in our DFT code, 128 runs (163 atoms): 119 to 1,450 s each on 16 vCPUs (AMD EPYC, Intel Xeon).", "HSE06 single point in our DFT code, 4 runs (163 atoms): 458 to 1,595 s each on 16 vCPUs (AMD EPYC, Intel Xeon)."]}